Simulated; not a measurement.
{"formula": "InHfIrO6", "space_group": "P4_2nm", "property": "electric field gradients and quadrupole couplings", "method": {"name": "r²SCAN", "program": "dft", "known_error": "These runs use the DFT code's usual PAW data, as the ground state did."}, "notes": ["The gradients are for atoms at rest. Vzz is the tensor's principal value of largest size. A coupling is the size of eQVzz/h, for the isotope's tabulated quadrupole moment Q (Stone, IAEA, INDC(NDS)-0833, 2021). A site's number counts its element's sites in the structure's order.", "Spin–orbit coupling is left out, which can move the gradients at and beside In, Hf and Ir. In our tests it moved some heavy elements' by next to nothing, and Bi's in Bi₂Se₃ by over half.", "The gradients are those of the magnetic state, whose order, uneven filling of the orbitals or slight distortion can give a site a gradient or an asymmetry that the structure's symmetry forbids. Where it makes a site's atoms differ, the largest is given. An NQR line leaves out the hyperfine field of that order, which would split it.", "The gradient at Ir depends on how its open d shell is filled, which spin–orbit coupling, left out here, can change. In our tests on four salts of Fe with nearly degenerate d orbitals, the splittings were mostly 1.6 to 3 times too large.", "The remaining notes are on the crystal's structure and ground state.", "The magnetic orders were compared without spin–orbit coupling, which is strong on Ir, and can change which is lowest.", "r²SCAN can choose the wrong magnetic order, or give one to a crystal that really has none."], "caution": "The crystal's structure or ground state is in some doubt; see the notes after the results.", "structure": {"cell": {"a": 4.748, "c": 9.675}, "sites": [["In", "2a", 0, 0, 0], ["Hf", "2a", 0, 0, 0.334], ["Ir", "2a", 0, 0, 0.6665], ["O", "4c", 0.1851, 0.1851, 0.5052], ["O", "4c", 0.1928, 0.1928, 0.8207], ["O", "4c", 0.2137, 0.2137, 0.173]], "relaxed_in": "r²SCAN", "starting_structure": "a calculated one from the Alexandria database"}, "values": {"sites": {"In": {"Vzz_1e21_V_per_m2": 8.7, "asymmetry": 0.59, "isotope": "115In", "quadrupole_coupling_size_MHz": 162, "highest_NQR_line_MHz": 26.3}, "Hf": {"Vzz_1e21_V_per_m2": 18.9, "asymmetry": 0.19, "isotope": "177Hf", "quadrupole_coupling_size_MHz": 1541, "highest_NQR_line_MHz": 329}, "Ir": {"Vzz_1e21_V_per_m2": 24.1, "asymmetry": 0.17, "Vzz_axis": "at right angles to c (towards a neighbouring O)", "isotope": "191Ir", "quadrupole_coupling_size_MHz": 475, "highest_NQR_line_MHz": 239}, "O1": {"Vzz_1e21_V_per_m2": 8.49, "asymmetry": 0.2, "isotope": "17O", "quadrupole_coupling_size_MHz": 5.25, "highest_NQR_line_MHz": 1.56}, "O2": {"Vzz_1e21_V_per_m2": 8.01, "asymmetry": 0.4, "isotope": "17O", "quadrupole_coupling_size_MHz": 4.96, "highest_NQR_line_MHz": 1.44}, "O3": {"Vzz_1e21_V_per_m2": 7.78, "asymmetry": 0.54, "isotope": "17O", "quadrupole_coupling_size_MHz": 4.82, "highest_NQR_line_MHz": 1.37}}}, "ground_state": {"method": "r²SCAN", "program": "dft", "energy_above_hull_meV_per_atom": 71, "magnetic_order": "antiferromagnetic"}, "notes_on_the_results": {"notes": ["By Löwdin's projections in the DFT code, Ir's d orbitals hold 6.71 electrons, and dxy + dx²−y² − (dxz + dyz)/2 − dz² is +0.50, with z along the axis of Vzz. These counts move charge from anions to cations, so they compare only between sites with like neighbours, and to about 0.03 electron. A positive imbalance makes Vzz more positive, but uneven p orbitals, which aren't counted, often outweigh it.", "The gradient at Ir is less sure than the known error says.", "The remaining notes are on the crystal's structure and ground state.", "Without a U, the gap in r²SCAN of a compound with moments on an open d shell can be several times too narrow.", "By the formula's charges, its Ir has four 5d electrons, and in an octahedron spin–orbit coupling usually leaves such an ion with no moment (J = 0). So the real crystal may well have no moments on Ir, and no order of them. In our tests K₂OsBr₆ and Ba₂YIrO₆ kept their moments even with the coupling, though both are really non-magnetic (Warzanowski et al., doi:10.1103/PhysRevB.108.125120, 2023; and Hammerath et al., arXiv:1707.06027, 2017)."]}, "run_times": {"this_property": ["r²SCAN single point with electric field gradients (36 atoms, 100 k-points, spin-polarised): 6.3 min on 4 vCPUs (Intel Xeon).", "r²SCAN single point (36 atoms, 100 k-points, spin-polarised): 66 s on 16 vCPUs (AMD EPYC).", "Together these used 43 vCPU-minutes."]}}